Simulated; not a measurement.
{"formula": "Ba4RhAu", "space_group": "P2_1/c", "property": "relaxed structure and formation energy", "method": {"name": "r²SCAN", "program": "dft", "known_error": "On alloys and other crystals with few anions or none in our tests, it missed measured formation enthalpies by 0.05 eV per atom and volumes by 1.5% on average. Its competing phases and elements may have used any of our builds. Put on one zero, their energies agreed within 0.13 meV per atom in nine of ten, but about one magnetic run in fifty ended in another state."}, "notes": ["The values with spin–orbit coupling rest on a further run, with no atom moved. All the others leave it out.", "The hull is built from a list of measured and predicted phases of these elements, in the same method. Most of those were relaxed by a learned potential and then loosely by DFT, which in a few left the potential's cell as it was.", "In our tests the cohesive energies of 22 transition metals missed by 0.4 eV per atom on average, and a compound carries its elements' errors in proportion.", "The states at the Fermi level are averaged over about 0.1 eV.", "A label such as Ba1 counts that element's sites, in the structure's order.", "The formation energy is relative to bcc Ba, fcc Rh and fcc Au.", "Our list of phases has no other structure of this formula, so none was compared."], "values": {"formation_energy_eV_per_atom": -0.417, "energy_above_hull_meV_per_atom": 0, "cohesive_energy_eV_per_atom": 3.25, "band_gap_eV": 0.0, "states_at_fermi_level_per_eV_per_atom": 0.39, "unenhanced_sommerfeld_coefficient_mJ_per_K2_per_mol_of_atoms": 0.93, "density_g_per_cm3": 5.25, "volume_Å3_per_atom": 44.78, "magnetic_order": "none", "formation_energy_with_spin_orbit_eV_per_atom": -0.41, "band_gap_with_spin_orbit_eV": 0.0, "states_at_fermi_level_with_spin_orbit_per_eV_per_atom": 0.39, "dimensions_of_bonding": 3, "is_polar": false, "nearest_neighbours_Å": {"Ba–Rh": 3.01, "Ba–Au": 3.25}, "neighbours": {"Ba1": "2 Rh at 3.13 and 3.15 Å and 1 Au at 3.32 Å", "Ba2": "1 Rh at 3.01 Å and 2 Au at 3.25 and 3.29 Å", "Rh": "6 Ba (2 at 3.01, 2 at 3.13 and 2 at 3.15 Å) [octahedron]", "Au": "6 Ba (2 at 3.25, 2 at 3.29 and 2 at 3.32 Å) [octahedron, angles 81 to 99°]"}, "lowest_mixture_of_other_formulas": [{"formula": "Ba5RhAu2", "space_group": "Pbam", "share_of_atoms": 0.667, "formation_energy_eV_per_atom": -0.512, "structure_is_by_analogy": true}, {"formula": "Ba3Rh", "space_group": "C2/m", "share_of_atoms": 0.333, "formation_energy_eV_per_atom": -0.224, "structure_is_by_analogy": true}], "energy_above_that_mixture_meV_per_atom": -1}, "structure": {"cell": {"a": 8.868, "b": 7.575, "c": 8.877, "beta": 115.7}, "sites": [["Ba", "4e", 0.139, 0.2176, 0.3352], ["Ba", "4e", 0.3325, 0.6854, 0.6338], ["Rh", "2a", 0, 0, 0], ["Au", "2d", 0.5, 0, 0.5]], "relaxed_in": "r²SCAN", "before_relaxation": {"source": "a calculated one from the Alexandria database", "space_group": "P2_1/c", "cell": {"a": 8.996, "b": 7.549, "c": 8.987, "beta": 116.05}, "sites": [["Ba", "4e", 0.1501, 0.239, 0.3233], ["Ba", "4e", 0.3235, 0.7071, 0.6436], ["Rh", "2a", 0, 0, 0], ["Au", "2d", 0.5, 0, 0.5]]}}, "notes_on_the_results": {"notes": ["DFT reaches this structure both by itself and after a learned potential has taken the relaxation's first steps. No distortion of lower symmetry was looked for, except any that an order of spins or orbitals brings, so the crystal may be unstable against one.", "No lower state came from starting with parallel spins."]}, "run_times": {"relaxation_and_ground_state": ["The learned potential PET-MAD, first guess at the structure, which DFT may not use (12 atoms): 16 s on 4 vCPUs (AMD EPYC).", "r²SCAN single point, 3 runs (12 atoms): from 19 s (64 k-points, light settings) to 80 s (3×3×3 k-mesh, spin-polarised) on 4 vCPUs (AMD EPYC), summing to 2.9 min.", "r²SCAN single point, 2 runs (12 atoms, 64 k-points, spin-polarised, light settings): 16 to 20 s each on 16 vCPUs (AMD EPYC).", "r²SCAN relaxation, 3 runs (12 atoms): from 12 s (36 k-points, 5 steps) to 29 s (72 k-points, 8 steps) on 16 vCPUs (AMD EPYC), summing to 59 s.", "r²SCAN single point with band energies (12 atoms, 90 k-points, bands at 136 k-points): 35 s on 16 vCPUs (AMD EPYC).", "r²SCAN single point with density of states (12 atoms, 36 k-points, 288-point k-mesh for the density of states): 16 s on 16 vCPUs (AMD EPYC).", "r²SCAN+SOC single point with density of states (12 atoms, 36 k-points, 288-point k-mesh for the density of states): 68 s on 16 vCPUs (AMD EPYC).", "Together these used 70 vCPU-minutes."]}}